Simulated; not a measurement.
{"formula": "CaC2O2N2", "space_group": "R3c", "property": "relaxed structure and formation energy", "method": {"name": "r²SCAN", "program": "dft", "known_error": "On compounds other than oxides and halides in our tests, it missed measured formation enthalpies by 0.06 eV per atom and volumes by 1.6% on average. Its competing phases and elements may have used any of our builds. Put on one zero, their energies agreed within 0.13 meV per atom in nine of ten, but about one magnetic run in fifty ended in another state."}, "notes": ["A learned potential took the relaxation's first steps, and DFT finished it. No distortion of lower symmetry was looked for, except any that an order of spins or orbitals brings, so the crystal may be unstable against one.", "The hull is built from a list of measured and predicted phases of these elements, in the same method. Most of those were relaxed by a learned potential and then loosely by DFT, which in a few left the potential's cell as it was.", "A label such as C1 counts that element's sites, in the structure's order.", "The formation energy is relative to fcc Ca, graphite, O₂ molecules and N₂ molecules.", "Our list of phases has no other structure of this formula, so none was compared.", "The gap in r²SCAN is typically 20 to 30% too narrow, by our tests."], "structure": {"cell": {"a": 11.503, "c": 12.074}, "sites": [["Ca", "18b", 0.0063, 0.3585, 0], ["C", "18b", 0.122, 0.0158, 0.1428], ["C", "18b", 0.1307, 0.0441, 0.883], ["O", "18b", 0.1261, 0.4242, 0.8152], ["O", "18b", 0.1663, 0.4086, 0.5448], ["N", "18b", 0.0165, 0.1263, 0.6417], ["N", "18b", 0.0461, 0.1353, 0.3842]], "relaxed_in": "r²SCAN", "before_relaxation": {"source": "a calculated one from the Materials Project", "space_group": "R3c", "cell": {"a": 11.586, "c": 12.189}, "sites": [["Ca", "18b", 0.0054, 0.3598, 0], ["C", "18b", 0.1226, 0.0171, 0.1415], ["C", "18b", 0.1306, 0.0442, 0.8822], ["O", "18b", 0.1279, 0.4227, 0.8142], ["O", "18b", 0.1665, 0.4079, 0.5428], ["N", "18b", 0.018, 0.1267, 0.6403], ["N", "18b", 0.0462, 0.1352, 0.3837]]}}, "values": {"formation_energy_eV_per_atom": -1.351, "energy_above_hull_meV_per_atom": 6, "cohesive_energy_eV_per_atom": 6.0, "band_gap_eV": 4.31, "gap_is_direct": false, "least_direct_gap_eV": 4.33, "density_g_per_cm3": 2.68, "volume_Å3_per_atom": 10.98, "magnetic_order": "none", "dimensions_of_bonding": 3, "is_polar": true, "nearest_neighbours_Å": {"C–O": 1.28, "C–N": 1.34, "Ca–O": 2.37}, "neighbours": {"Ca": "6 O at 2.37 to 2.95 Å and 2 N at 2.45 and 2.46 Å", "C1 and C2": "1 O at 1.28 to 1.29 Å and 2 N at 1.34 to 1.35 Å", "O1": "1 C at 1.29 Å and 3 Ca (1 at 2.37, 1 at 2.53 and 1 at 2.83 Å)", "O2": "1 C at 1.28 Å and 3 Ca (1 at 2.41, 1 at 2.54 and 1 at 2.95 Å)", "N1 and N2": "2 C at 1.34 to 1.35 Å (117° apart) and 1 Ca at 2.45 to 2.46 Å"}, "shortest_distances_of_other_pairs_Å": {"Ca–C": 2.91}, "lowest_mixture_of_other_formulas": [{"formula": "CaCO3", "space_group": "R-3c", "share_of_atoms": 0.476, "formation_energy_eV_per_atom": -2.433, "structure_is_from": "the Materials Project"}, {"formula": "N2", "space_group": "Pa-3", "share_of_atoms": 0.191, "formation_energy_eV_per_atom": -0.016, "structure_is_from": "the Materials Project"}, {"formula": "CaCN2", "space_group": "R-3m", "share_of_atoms": 0.191, "formation_energy_eV_per_atom": -1.025, "structure_is_from": "the Materials Project"}, {"formula": "C", "share_of_atoms": 0.143}], "energy_above_that_mixture_meV_per_atom": 6}, "notes_on_the_results": {"notes": ["Its formula gives only the ratio of its atoms. Judged by their distances, some form C3N3O3 groups.", "Through its 6 O and 2 N, Ca shares edges with 4 Ca and 2 C, and corners with 4 Ca and 6 C. Through its 1 O and 2 N, each C shares an edge with 1 Ca, and corners with 3 Ca and 2 C (C–N–C 117°).", "The relaxed crystal is itself among the listed phases, one from the Materials Project, and the Materials Project or the COD lists a sample in its space group.", "No moments survive from a start with parallel spins.", "The band gap is indirect, from Γ to the zone-boundary point k = (0.5, 0.5, 0). The least direct gap lies at Γ. Here k is in the reciprocal axes of the conventional cell."]}, "run_times": {"relaxation_and_ground_state": ["The learned potential PET-MAD, first guess at the structure, which DFT may not use (42 atoms): 15 s on 4 vCPUs (AMD EPYC).", "r²SCAN single point, 2 runs (42 atoms): 13 s (3×3×3 k-mesh, spin-polarised) and 13 s (108 k-points) on 16 vCPUs (AMD EPYC).", "r²SCAN relaxation (42 atoms, 3×3×3 k-mesh, 6 steps): 13 s on 16 vCPUs (AMD EPYC).", "r²SCAN single point with band energies, 2 runs (42 atoms, 3×3×3 k-mesh): 12 s (bands at 23 k-points) and 17 s (bands at 18 k-points) on 16 vCPUs (AMD EPYC).", "Together these used 19 vCPU-minutes."]}}